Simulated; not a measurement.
{"formula": "LiPaBr6", "space_group": "C2", "property": "spin–orbit splittings at the band edges", "method": {"name": "r²SCAN with spin–orbit coupling", "program": "dft", "known_error": "In our tests on 11 semiconductors with no atom heavier than tellurium, r²SCAN's split-off energies were typically 5% under the measured ones (in Carrier and Wei, arXiv:cond-mat/0403409), while its gaps are usually too narrow, and its spin splittings have had only one test against measurement (Sakano et al., arXiv:1205.3005)."}, "notes": ["The bands, and so the gap, were made self-consistent with spin–orbit coupling, with no atom moved.", "Coordinates of k are in the reciprocal axes of the conventional cell.", "The remaining notes are on the crystal's structure and ground state.", "Few compounds of Pa have been made, so a missing competing phase is likelier than usual.", "Where empty 5f levels set the gap, that in r²SCAN+rVV10 can be far narrower than a hybrid functional's, and we haven't tested it against measurement.", "With spin–orbit coupling a gap in r²SCAN+rVV10 is usually too narrow, so it needn't be nearer the real one than the gap without."], "caution": "The crystal's structure or ground state is in some doubt; see the notes after the results.", "structure": {"cell": {"a": 6.79, "b": 11.656, "c": 6.761, "beta": 110.17}, "sites": [["Li", "2a", 0, 0, 0], ["Pa", "2b", 0, 0.1599, 0.5], ["Br", "4c", 0.2376, 0.9941, 0.7563], ["Br", "4c", 0.2457, 0.3214, 0.7505], ["Br", "4c", 0.2478, 0.1545, 0.2599]], "relaxed_in": "r²SCAN+rVV10", "starting_structure": "a guess, made by putting other elements into another crystal's structure, and relaxing or resizing it with learned potentials"}, "values": {"r²SCAN_gap_without_the_coupling_eV": 2.12, "r²SCAN_gap_with_the_coupling_eV": 1.96, "valence_top_at": "zone-boundary point k = (0, 1, 0)", "conduction_bottom_at": "near k = (0.08, 0, 0.42)", "valence_spin_splitting_meV": 0, "valence_spin_splitting_coefficient_α_eV_Å": "under 0.05", "conduction_spin_splitting_meV": 1, "conduction_spin_splitting_coefficient_α_eV_Å": "under 0.05"}, "ground_state": {"method": "r²SCAN+rVV10", "program": "dft", "energy_above_hull_meV_per_atom": 0, "magnetic_order": "none"}, "notes_on_the_results": {"notes": ["Without the coupling, neither edge is a threefold level that lies clear of the other bands, so no split-off energy is given.", "Spins at the valence edge: the band's two branches lie within 1 meV of each other. Near the zone-boundary point k = (0, 1, 0) they have no splitting that is linear in k, or one with a coefficient under 0.05 eV Å. The fit gives about 0.032, which is too small to be resolved here.", "Spins at the conduction edge: the band's two branches lie 1.1 meV apart. The edge lies 0.094 Å⁻¹ from the zone-boundary point k = (0, 0, 0.5), where time reversal makes them meet, and under 1 meV lower than the band there. Near that point they have no splitting that is linear in k, or one with a coefficient under 0.05 eV Å. The fit gives about 0.007, which is too small to be resolved here.", "The remaining notes are on the crystal's structure and ground state.", "The crystal's relaxation moved far from the starting structure.", "The crystal's strongest bonds, judged by their lengths, formed chains before its relaxation, and now form a three-dimensional network."]}, "run_times": {"this_property": ["r²SCAN single point, 2 runs (8 atoms): 8 s (32 k-points) and 20 s (180 k-points) on 4 vCPUs (Intel Xeon).", "r²SCAN single point with band energies, 2 runs (8 atoms, 32 k-points): 13 s (bands at 26 k-points) and 20 s (bands at 69 k-points) on 4 vCPUs (Intel Xeon).", "r²SCAN+SOC single point with band energies (8 atoms, 32 k-points, with a search for the band edges over many further k-points): 15 s on 16 vCPUs (AMD EPYC).", "Together these used 8.1 vCPU-minutes."]}}